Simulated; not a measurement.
{"formula": "Fe2PdPt3", "space_group": "Fddd", "property": "orbital make-up of the electronic states", "method": {"name": "r²SCAN, with Löwdin's projections of the states", "program": "our DFT code", "known_error": "In our tests on 61 crystals, our DFT code and VASP agreed within 0.05 eV on a centre and 1 point on a share nine times in ten, but another choice of orbitals often changes a share by 10 to 60% of itself, and typically moves a centre by 0.1 eV, or by 0.3 for an early metal's d and 0.7 for a metal's p."}, "notes": ["Our DFT code projects the states on free atoms' orbitals, made orthogonal by Löwdin's method, and our own script averages over energy, so counts and shares are approximate.", "A shell's centre is the mean energy of the middle 80% of its filled states, over all its element's atoms, and its marks are the means around their 10% and 90% points. Its count includes its share of the bonds, so a formally empty shell has one too.", "Energies are from the Fermi level, and states are counted down to −12 eV. A shell may have gaps between its marks, so its centre is a mean and needn't be a level. Weight in a distant band can pull a mark far out, and the centre too.", "Densities of states are of both spins, and are converged to about 5%, except beside narrow peaks and in dips. Those at the Fermi level are averaged over about 0.1 eV, so beside a steep edge they take in its tail.", "The rest of the states lies in shells that aren't named, such as most elements' outer s, or in no orbital, as between the atoms. Most metals' empty p shells aren't projected on, so their neighbours' counts and shares take in part of that weight.", "These states are calculated without spin–orbit coupling, which would split Pt 5d.", "The remaining notes are on the crystal's structure and ground state.", "r²SCAN puts the magnetic metals Cr, Fe and Co too low in energy beside many of their compounds, so one that has been made can seem unstable, most of all where that element is among its competing phases.", "r²SCAN can give a metal moments that are too large, or that the real one lacks, and can choose the wrong order."], "values": {"filled_shells": {"Fe 3d": {"electrons_per_atom": 6.4, "centre_eV": -3.63, "lower_mark_eV": -5.7, "upper_mark_eV": -1.0}, "Pd 4d": {"electrons_per_atom": 9.3, "centre_eV": -3.31, "lower_mark_eV": -5.9, "upper_mark_eV": -1.1}, "Pt 5d": {"electrons_per_atom": 9.0, "centre_eV": -3.53, "lower_mark_eV": -5.9, "upper_mark_eV": -1.0}}, "states_at_the_fermi_level_per_eV_per_atom": 0.53, "mean_states_per_eV_per_atom_in_ranges_from_the_fermi_level": {"−1.5 to 0 eV": 0.99, "−0.3 to 0 eV": 0.65, "0 to 0.3 eV": 0.58, "0 to 1.5 eV": 0.9}, "shares_at_the_fermi_level_percent": {"Pt 5d": 36, "Fe 3d": 32, "Pd 4d": 12, "the rest": 19}, "states_at_the_fermi_level_per_eV_per_atom_of_its_element": {"Fe 3d": 0.52, "Pd 4d": 0.38, "Pt 5d": 0.39}}, "structure": {"origin_choice": 2, "cell": {"a": 5.411, "b": 7.813, "c": 16.358}, "sites": [["Fe", "16g", 0.125, 0.125, 0.4544], ["Pd", "8a", 0.125, 0.125, 0.125], ["Pt", "8b", 0.125, 0.125, 0.625], ["Pt", "16g", 0.125, 0.125, 0.2902]], "relaxed_in": "r²SCAN", "starting_structure": "a calculated one from the Alexandria database"}, "ground_state": {"method": "r²SCAN", "program": "our DFT code", "energy_above_hull_meV_per_atom": 41, "magnetic_order": "ferromagnetic"}, "notes_on_the_results": {"notes": ["Within 1.5 eV of the Fermi level the density of states, per eV and atom and averaged over about 0.1 eV, is highest (1.37) at the lower end of that range. Within 1.5 eV of the Fermi level it is lowest (0.53) at +0.05 eV."]}, "run_times": {"this_property": ["Our DFT code, r²SCAN single point with density of states (12 atoms, 8×8×8 k-mesh, 15×15×15 k-mesh for the density of states, spin-polarised): 5.1 min on 16 vCPUs (Intel Xeon)."]}}